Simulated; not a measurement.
{"formula": "LiZnP", "space_group": "F-43m", "property": "the gap, split-off energies, and Rashba and valley splittings of an insulator", "method": {"name": "a study of the band edges with spin–orbit coupling, starting from the crystal as relaxed in r²SCAN", "program": "dft", "settings": {"functional": "r2SCAN"}, "run_in": "r²SCAN with spin–orbit coupling", "as_run": ["The DFT code calculated the crystal again in r²SCAN with spin–orbit coupling, self-consistently and with no atom moved."], "in_general": "The DFT code finds the band edges self-consistently with spin–orbit coupling, on the ground state's structure. A Rashba or other linear coefficient is half the slope at which the spins' branches part, from where time reversal joins them. In r²SCAN, split-off energies lie typically 5% under the measurements in Carrier and Wei (arXiv:cond-mat/0403409). One giant Rashba splitting matches Sakano's photoemission (arXiv:1205.3005). The gaps are too narrow. The DFT code gives the levels and spins. Our own scripts take their differences and slopes, and take the crystal field out of a split-off energy by Hopfield's model."}, "notes": ["The DFT code calculated the crystal again in r²SCAN with spin–orbit coupling, self-consistently and with no atom moved."], "structure": {"cell": {"a": 5.705}, "sites": [["Li", "4a", 0, 0, 0], ["Zn", "4b", 0.5, 0.5, 0.5], ["P", "4c", 0.25, 0.25, 0.25]], "relaxed_in": "r²SCAN", "starting_structure": "a measured one from the Crystallography Open Database"}, "values": {"band_gap_with_spin–orbit_coupling_in_r²SCAN_in_eV": 1.57, "split-off_energy_of_the_valence_edge_in_r²SCAN_in_eV": 0.04, "spin_splitting_at_the_valence_edge_in_r²SCAN_in_meV": 0, "linear_coefficient_of_the_valence_edge's_spin_splitting_in_r²SCAN_in_eV_Å": null, "share_of_Rashba's_pattern_in_the_valence_edge's_spins_in_r²SCAN_in_%": null, "share_of_the_valence_edge's_spins_on_one_axis_in_r²SCAN_in_%": null, "overall_share_of_the_valence_edge's_spins_on_one_axis_in_r²SCAN_in_%": null, "split-off_energy_of_the_conduction_edge_in_r²SCAN_in_eV": null, "spin_splitting_at_the_conduction_edge_in_r²SCAN_in_meV": 0, "linear_coefficient_of_the_conduction_edge's_spin_splitting_in_r²SCAN_in_eV_Å": 0.04, "share_of_Rashba's_pattern_in_the_conduction_edge's_spins_in_r²SCAN_in_%": 0, "share_of_the_conduction_edge's_spins_on_one_axis_in_r²SCAN_in_%": null, "overall_share_of_the_conduction_edge's_spins_on_one_axis_in_r²SCAN_in_%": null, "valley_splitting_of_the_valence_edge_in_r²SCAN_in_meV": 0}, "notes_on_the_results": {"notes": ["Band gap with the coupling: 1.57 eV, indirect, from Γ to X, against 1.58 eV without it.", "Without the coupling, the valence edge at Γ is a threefold level. With it, the edge there is fourfold, counting spins, and a twofold level lies 40 meV lower, which is the split-off energy.", "Without the coupling, the conduction edge isn't a threefold level that lies clear of the other bands, so it gets no split-off energy.", "Spins at the valence edge: the band's two branches lie within 1 meV of each other. At Γ the level is fourfold, or nearly, so no one linear coefficient describes it.", "Spins at the conduction edge: the band's two branches lie within 1 meV of each other. Near X they have no splitting that is linear in k, or one with a coefficient under 0.05 eV Å."]}, "run_times": {"this_calculation": ["r²SCAN+SOC single point with band energies (3 atoms, 6×6×6 k-mesh, with a search for the band edges over many further k-points): 4 s on 4 vCPUs (AMD EPYC)."]}}